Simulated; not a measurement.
{"formula": "CaMg2WO6", "space_group": "R3", "property": "band gap under pressure", "method": {"name": "r²SCAN, from cells of slightly less and more volume with the shape and atoms relaxed, at 0 K", "program": "dft", "known_error": "In our tests of r²SCAN on nine mostly stiff crystals without moments, the gap's dE/d ln V was on average 1.0 eV from the measured one and its dE/dP 7 meV per GPa, though a soft crystal's error per GPa can be many times that."}, "notes": ["The slopes leave out spin–orbit coupling, which can change them.", "The remaining notes are on the crystal's structure and ground state.", "In a wide-gap oxide of Ti, V, Nb, Ta, Mo or W, the gap in r²SCAN is typically 0 to 15% below the measured edge of absorption, by our tests.", "With spin–orbit coupling a gap in r²SCAN is usually too narrow, so it needn't be nearer the real one than the gap without."], "caution": "Some of these results are doubtful; see the notes after them.", "structure": {"cell": {"a": 5.282, "c": 14.267}, "sites": [["Ca", "3a", 0, 0, 0], ["Mg", "3a", 0, 0, 0.217], ["Mg", "3a", 0, 0, 0.7192], ["W", "3a", 0, 0, 0.5173], ["O", "9b", 0.0258, 0.3445, 0.121], ["O", "9b", 0.0767, 0.7054, 0.2761]], "relaxed_in": "r²SCAN", "starting_structure": "a calculated one from the Alexandria database"}, "values": {"gap_slope_with_pressure_meV_per_GPa": 4.3, "gap_slope_with_log_volume_eV": -0.57, "least_direct_gap_slope_with_log_volume_eV": -0.76, "hydrostatic_bulk_modulus_GPa": 134}, "ground_state": {"method": "r²SCAN", "program": "dft", "energy_above_hull_meV_per_atom": 83, "band_gap_eV": 3.81, "band_gap_with_spin_orbit_eV": 3.66, "magnetic_order": "none"}, "notes_on_the_results": {"notes": ["With 2% less and more volume (steps of 0.02 in ln V), and the shape and atoms relaxed, the pressure changes by +2.79 and −2.56 GPa, which is a bulk modulus of 134 GPa. Each 1% of volume changes a by 0.30% and c by 0.40%.", "The r²SCAN gap changes by +11 meV when squeezed and by −12 meV when stretched, so dE/d ln V is −0.57 eV and dE/dP is 4.3 meV per GPa.", "The least direct gap changes by +15 meV when squeezed and by −16 meV when stretched, so its dE/d ln V is −0.76 eV and its dE/dP is 5.7 meV per GPa.", "A slope of under 1 eV in the volume is within the method's error, so even its sign is unsure."]}, "run_times": {"this_property": ["r²SCAN relaxation in a fixed cell, 5 runs (10 atoms, 7×7×7 k-mesh): from 9 s (3 steps) to 16 s (6 steps) on 16 vCPUs (AMD EPYC), summing to 60 s.", "r²SCAN single point with band energies, 3 runs (10 atoms, 98 k-points, bands at 54 k-points): 14 s each on 4 vCPUs (AMD EPYC), summing to 42 s.", "Together these used 19 vCPU-minutes."]}}